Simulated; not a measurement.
{"material": "amorphous SiO₂/largely crystalline HfO₂ with an oxide layer of 75% Nb and 25% Lu", "family": "dipole layers between amorphous silica and largely crystalline hafnia", "design": {"dopant": "Lu", "codopant": "Nb", "share": 75}, "added_cations_1e14_per_cm2": {"Lu": 1.81, "Nb": 5.44}, "method": "Learned potentials made this structure. NEP89 quenched the two films, and PET-MAD relaxed them, and then, with every mass set to 25 u, melted the middle of the stack at 5000 K, held it at 3200 K for 4.5 ps, cooled it to 1400 K in 9 ps and then to 100 K, and relaxed it. r²SCAN at 500 eV (PAW, Γ point, dipole correction) then relaxed it for up to 12 steps, towards 0.12 eV/Å. Atoms tagged 0 stayed where the potentials put them, and those tagged 2 moved as one body. The undoped stacks' and crystalline oxides' values were calculated beforehand in the DFT code, with the same PAW files. A threshold shift is the vacuum step of a blank, which is the same stack with a layer of HfO₂, less this stack's.", "check_against_measurements": "This method missed its check: for six elements, differences between mean shifts were 0.32 V off, where 0.25 was allowed and predicting no change gives 0.44. That supports a large change's direction, and not its size. The other quantities are unchecked. No measured shift was compared for Lu. No measured shift was compared for Nb.", "limits": "There is no silicon channel, gate metal or fixed charge, and the layer was put at the interface by hand. The potentials have no explicit long-range electrostatics. PET-MAD's energies favour large dipoles more than r²SCAN's do, so it probably exaggerates differences between layers. The slab's free faces can set its gap. The melt's height is fixed by an assumed volume for each oxide, which the added thickness mostly repeats.", "note": "This is one small glass. Its step scatters from glass to glass by 0.6 to 1.2 V, depending on the layer, so only the mean of many is a prediction. A state's shares are as the DFT code divides it among the atoms, and another division would give other shares.", "zero_of_the_shifts": "The blank only adds HfO₂ to HfO₂, which should shift nothing, yet its vacuum step lies 0.26 ± 0.05 V from that of the stack with no layer, for an unknown cause. So the zero of these shifts is unsure by about that much, and those from the blank were mostly more negative than the measured ones. This layer's mean shift is negative from the blank and positive from the stack with no layer, so the calculation doesn't show which way it moves a threshold.", "threshold_shift_of_all_cells_V": {"mean": -0.07, "standard_error": 0.066, "cells": 128, "mean_from_the_stack_with_no_layer": 0.194}, "r2SCAN": {"vacuum_step_hafnia_less_silica_eV": -2.739, "slab_gap_eV": 2.675, "highest_filled_state_shares": {"O": 0.93, "Si": 0.03, "Hf": 0.0, "Nb": 0.0, "Lu": 0.04}, "lowest_empty_state_shares": {"O": 0.37, "Si": 0.0, "Hf": 0.06, "Nb": 0.57, "Lu": 0.0}, "threshold_shift_V": 0.816, "largest_force_left_eV_per_angstrom": 0.088, "dopants": {"Lu": {"effective_coordination_number": 4.25, "oxygen_bond_angstrom": 2.137, "share_of_its_oxygens_on_Si": 0.44, "share_of_its_oxygens_on_Hf": 0.22}, "Nb": {"effective_coordination_number": 4.49, "oxygen_bond_angstrom": 1.919, "share_of_its_oxygens_on_Si": 0.08, "share_of_its_oxygens_on_Hf": 0.73}}, "Si_O_Si_bridges": 45, "oxygens_on_one_Si": 6, "O_O_bonds": 0}, "structure_from_the_learned_potentials": {"cell_angstrom": [10.5, 10.5, 30.0], "elements": "O O O O O Si O Si O O O O Si O Si O Si O Si O O O O Si O Si Si Si O Si O O O Si O Si Si O Si Si O O Si O O Si O Si O O O O O O O Si Si O O O O Si O O O O O O Si O O Si O O O O Hf O Hf Hf Hf Hf O O O O O O O Hf O O O O O O Hf O Hf Hf O O O O O O Hf O O O O Hf O Hf O O O Hf O Hf O O O O Hf O O O O O Hf Hf Hf O O Hf Hf O O Hf O Hf Hf Hf Nb O O Nb O O O O O O O Nb Lu Nb O O O O Nb Nb O O O Lu O O", "tags": "11101000101010011001111111101001000111111101001000110011101000000100001011211122222121222121112122121111212211212121222222112212221211111211211211111111111111111111111111", "positions_angstrom": [[4.254, 1.598, 10.786], [2.443, 7.686, 10.09], [6.077, 5.582, 11.694], [7.817, 4.798, 8.214], [0.389, 4.403, 12.248], [1.522, 1.25, 6.463], [5.402, 3.393, 7.957], [4.64, 0.647, 6.594], [9.443, 6.775, 16.94], [2.52, 8.545, 5.643], [4.253, 4.453, 10.01], [1.077, 5.396, 6.944], [4.576, 0.391, 9.74], [9.558, 6.74, 8.175], [8.636, 4.002, 7.058], [9.573, 0.941, 9.551], [3.6, 7.359, 11.162], [3.071, 0.876, 6.349], [10.462, 2.067, 8.817], [4.985, 7.402, 10.327], [3.748, 8.42, 12.382], [7.51, 6.818, 9.794], [3.767, 1.382, 13.594], [9.975, 5.703, 11.864], [10.077, 1.806, 11.985], [0.12, 8.626, 12.638], [6.686, 9.871, 11.8], [1.106, 8.886, 6.361], [9.411, 8.664, 13.678], [4.436, 5.568, 5.962], [0.708, 10.421, 5.9], [0.641, 3.003, 9.951], [4.964, 9.688, 5.961], [10.241, 6.297, 6.756], [1.336, 2.779, 5.858], [2.996, 8.563, 13.784], [4.63, 4.86, 11.535], [8.083, 0.083, 11.455], [3.672, 2.189, 12.19], [9.573, 0.503, 11.131], [3.445, 5.919, 11.896], [9.548, 5.298, 10.331], [2.011, 4.146, 6.49], [3.73, 9.62, 14.812], [1.316, 8.785, 7.987], [4.153, 4.334, 8.442], [2.123, 2.528, 12.031], [5.995, 3.208, 6.433], [0.04, 7.7, 5.978], [4.352, 5.691, 7.583], [0.309, 7.128, 11.96], [0.03, 9.729, 11.432], [7.597, 3.036, 6.327], [9.241, 5.176, 6.089], [3.14, 10.126, 9.627], [0.653, 2.964, 11.57], [6.438, 7.014, 10.964], [9.753, 3.099, 7.799], [8.678, 5.824, 12.78], [5.626, 4.54, 5.568], [3.855, 8.33, 7.882], [4.02, 8.399, 6.252], [4.667, 7.1, 5.516], [5.421, 1.825, 5.829], [1.115, 1.322, 8.008], [5.757, 10.068, 10.46], [2.792, 3.655, 7.843], [5.012, 0.698, 8.179], [2.661, 8.774, 8.904], [3.067, 4.83, 5.448], [4.573, 3.54, 12.453], [8.626, 5.834, 9.144], [5.347, 4.311, 17.045], [5.625, 0.282, 20.93], [2.13, 1.977, 24.55], [7.252, 5.726, 15.612], [3.939, 9.206, 20.379], [3.285, 4.988, 18.725], [7.38, 8.375, 24.124], [2.129, 5.788, 23.028], [0.38, 8.376, 24.126], [0.38, 3.124, 24.126], [7.38, 6.902, 22.735], [7.738, 5.199, 18.574], [0.379, 9.626, 22.541], [3.9, 2.434, 18.921], [0.381, 1.653, 22.736], [5.631, 7.23, 24.55], [0.38, 4.376, 22.543], [3.916, 4.164, 20.473], [9.128, 9.669, 24.497], [7.357, 0.112, 19.021], [0.336, 0.259, 19.177], [0.321, 5.432, 18.833], [9.129, 1.977, 24.549], [7.301, 2.654, 18.75], [3.881, 8.375, 24.127], [7.379, 1.652, 22.735], [5.727, 1.51, 19.338], [5.629, 5.788, 23.028], [9.614, 4.072, 16.424], [9.394, 1.363, 17.141], [5.58, 5.415, 20.84], [4.217, 1.957, 16.043], [2.13, 7.228, 24.552], [2.264, 9.76, 16.743], [5.629, 0.539, 23.025], [9.13, 7.228, 24.551], [5.809, 8.324, 20.578], [2.026, 3.011, 20.643], [3.878, 4.374, 22.544], [0.365, 9.264, 20.477], [7.379, 9.626, 22.54], [2.037, 6.719, 19.253], [3.878, 9.625, 22.542], [1.907, 6.822, 17.103], [2.127, 9.67, 24.5], [2.129, 0.54, 23.026], [0.38, 6.903, 22.737], [9.13, 0.54, 23.024], [5.63, 1.979, 24.55], [5.629, 4.42, 24.502], [8.959, 8.214, 20.634], [9.078, 5.558, 20.818], [7.38, 3.124, 24.126], [3.88, 1.652, 22.737], [2.107, 5.514, 20.923], [3.879, 6.901, 22.74], [7.378, 4.375, 22.543], [2.127, 4.419, 24.503], [9.068, 1.494, 19.21], [9.13, 5.789, 23.027], [7.304, 4.24, 20.356], [0.262, 2.768, 18.789], [3.509, 8.019, 18.664], [2.687, 0.851, 15.349], [1.926, 1.562, 19.282], [9.129, 4.418, 24.499], [2.468, 0.22, 20.695], [3.521, 3.565, 17.188], [5.63, 9.67, 24.499], [0.27, 4.162, 20.415], [9.062, 6.757, 18.978], [3.88, 3.124, 24.127], [7.19, 4.29, 16.658], [7.118, 2.836, 15.537], [6.181, 0.066, 13.131], [0.411, 5.69, 16.413], [9.013, 0.228, 20.911], [5.638, 2.965, 20.694], [6.867, 8.229, 11.958], [9.051, 3.001, 20.611], [4.81, 10.225, 18.551], [2.169, 8.206, 20.765], [1.494, 9.065, 13.476], [3.203, 8.206, 16.569], [5.9, 1.261, 14.746], [6.208, 9.254, 17.572], [0.334, 7.898, 19.043], [2.033, 1.803, 17.243], [5.154, 8.058, 16.632], [6.667, 10.366, 16.262], [0.205, 2.483, 16.553], [7.394, 9.286, 20.508], [2.991, 7.316, 14.847], [7.527, 8.19, 18.515], [1.742, 4.161, 16.411], [8.69, 6.908, 14.48], [0.872, 1.698, 14.997], [0.211, 6.126, 14.724]]}, "structure_after_r2SCAN": {"cell_angstrom": [10.5, 10.5, 30.0], "elements": "O O O O O Si O Si O O O O Si O Si O Si O Si O O O O Si O Si Si Si O Si O O O Si O Si Si O Si Si O O Si O O Si O Si O O O O O O O Si Si O O O O Si O O O O O O Si O O Si O O O O Hf O Hf Hf Hf Hf O O O O O O O Hf O O O O O O Hf O Hf Hf O O O O O O Hf O O O O Hf O Hf O O O Hf O Hf O O O O Hf O O O O O Hf Hf Hf O O Hf Hf O O Hf O Hf Hf Hf Nb O O Nb O O O O O O O Nb Lu Nb O O O O Nb Nb O O O Lu O O", "tags": "11101000101010011001111111101001000111111101001000110011101000000100001011211122222121222121112122121111212211212121222222112212221211111211211211111111111111111111111111", "positions_angstrom": [[4.215, 1.577, 10.782], [2.434, 7.677, 10.081], [5.996, 5.482, 11.738], [7.817, 4.798, 8.214], [0.254, 4.31, 12.293], [1.522, 1.25, 6.463], [5.402, 3.393, 7.957], [4.64, 0.647, 6.594], [9.075, 6.685, 16.834], [2.52, 8.545, 5.643], [4.212, 4.393, 10.022], [1.077, 5.396, 6.944], [4.539, 0.377, 9.72], [9.558, 6.74, 8.175], [8.636, 4.002, 7.058], [9.53, 0.935, 9.494], [3.567, 7.295, 11.15], [3.071, 0.876, 6.349], [10.462, 2.067, 8.817], [4.966, 7.302, 10.342], [3.698, 8.351, 12.38], [7.505, 6.764, 9.863], [3.613, 1.228, 13.533], [9.926, 5.644, 11.83], [9.966, 1.707, 11.949], [0.041, 8.578, 12.545], [6.62, 9.779, 11.764], [1.106, 8.886, 6.361], [9.314, 8.644, 13.56], [4.436, 5.568, 5.962], [0.708, 10.421, 5.9], [0.598, 2.983, 9.979], [4.964, 9.688, 5.961], [10.241, 6.297, 6.756], [1.336, 2.779, 5.858], [2.856, 8.494, 13.724], [4.54, 4.778, 11.557], [8.005, -0.035, 11.335], [3.555, 2.109, 12.168], [9.492, 0.426, 11.041], [3.369, 5.863, 11.89], [9.582, 5.259, 10.284], [2.011, 4.146, 6.49], [3.541, 9.511, 14.826], [1.316, 8.785, 7.987], [4.153, 4.334, 8.442], [2.006, 2.441, 12.042], [5.995, 3.208, 6.433], [0.04, 7.7, 5.978], [4.352, 5.691, 7.583], [0.279, 7.056, 11.953], [-0.053, 9.641, 11.31], [7.597, 3.036, 6.327], [9.241, 5.176, 6.089], [3.092, 10.144, 9.611], [0.538, 2.885, 11.587], [6.401, 6.902, 11.007], [9.753, 3.099, 7.799], [8.551, 5.813, 12.628], [5.626, 4.54, 5.568], [3.855, 8.33, 7.882], [4.02, 8.399, 6.252], [4.667, 7.1, 5.516], [5.421, 1.825, 5.829], [1.115, 1.322, 8.008], [5.65, 9.975, 10.463], [2.792, 3.655, 7.843], [5.012, 0.698, 8.179], [2.661, 8.774, 8.904], [3.067, 4.83, 5.448], [4.425, 3.471, 12.5], [8.626, 5.834, 9.144], [4.979, 4.281, 16.878], [5.218, 0.136, 20.805], [1.736, 1.806, 24.422], [6.93, 5.655, 15.384], [3.564, 9.069, 20.247], [2.924, 4.868, 18.616], [6.986, 8.204, 23.995], [1.734, 5.618, 22.9], [-0.015, 8.205, 23.998], [-0.014, 2.954, 23.997], [6.986, 6.731, 22.607], [7.374, 5.058, 18.435], [-0.015, 9.456, 22.413], [3.524, 2.331, 18.803], [-0.014, 1.483, 22.608], [5.236, 7.059, 24.421], [-0.014, 4.206, 22.415], [3.534, 4.007, 20.345], [8.733, 9.498, 24.369], [6.967, -0.032, 18.908], [-0.048, 0.136, 19.057], [-0.042, 5.301, 18.701], [8.734, 1.806, 24.421], [6.914, 2.509, 18.65], [3.486, 8.204, 23.998], [6.984, 1.481, 22.607], [5.332, 1.377, 19.217], [5.235, 5.618, 22.899], [9.264, 3.976, 16.292], [9.06, 1.252, 17.001], [5.197, 5.26, 20.716], [3.9, 1.84, 15.995], [1.735, 7.057, 24.424], [1.913, 9.656, 16.634], [5.234, 0.368, 22.897], [8.735, 7.057, 24.423], [5.434, 8.182, 20.444], [1.638, 2.852, 20.527], [3.483, 4.204, 22.416], [0.014, 9.133, 20.347], [6.985, 9.455, 22.412], [1.667, 6.582, 19.128], [3.483, 9.454, 22.414], [1.544, 6.73, 16.98], [1.733, 9.499, 24.372], [1.734, 0.369, 22.898], [-0.014, 6.732, 22.608], [8.735, 0.369, 22.896], [5.235, 1.808, 24.422], [5.234, 4.25, 24.374], [8.592, 8.068, 20.551], [8.69, 5.404, 20.691], [6.985, 2.953, 23.998], [3.485, 1.482, 22.608], [1.708, 5.36, 20.797], [3.485, 6.73, 22.611], [6.983, 4.205, 22.414], [1.732, 4.249, 24.374], [8.692, 1.365, 19.068], [8.735, 5.618, 22.899], [6.926, 4.086, 20.218], [-0.106, 2.643, 18.659], [3.146, 7.886, 18.562], [2.38, 0.727, 15.269], [1.546, 1.432, 19.14], [8.735, 4.247, 24.371], [2.062, 0.06, 20.556], [3.179, 3.477, 17.058], [5.236, 9.499, 24.371], [-0.102, 4.023, 20.276], [8.699, 6.627, 18.854], [3.485, 2.953, 23.999], [6.834, 4.272, 16.492], [6.801, 2.766, 15.458], [6.144, -0.019, 13.1], [0.044, 5.592, 16.284], [8.626, 0.089, 20.78], [5.257, 2.808, 20.591], [6.788, 8.134, 12.017], [8.676, 2.854, 20.479], [4.431, 10.096, 18.41], [1.797, 8.049, 20.655], [1.393, 9.081, 13.383], [2.871, 8.1, 16.479], [5.62, 1.148, 14.677], [5.877, 9.131, 17.472], [-0.042, 7.772, 18.932], [1.674, 1.687, 17.113], [4.824, 7.91, 16.582], [6.38, 10.223, 16.165], [-0.142, 2.379, 16.404], [7.032, 9.129, 20.389], [2.725, 7.22, 14.749], [7.188, 8.062, 18.435], [1.382, 4.064, 16.302], [8.361, 6.95, 14.271], [0.577, 1.6, 14.867], [-0.125, 6.096, 14.614]]}, "run_times": ["melt and quench of 2 cells with the learned potential PET-MAD, 64 runs (170 atoms): 2,197 to 5,024 s each on 4 vCPUs (AMD EPYC, Intel Xeon).", "r²SCAN relaxation, 128 runs (170 atoms): 110 to 1,292 s each on 16 vCPUs (AMD EPYC, Intel Xeon).", "HSE06 single point, 4 runs (170 atoms): 473 to 808 s each on 16 vCPUs (AMD EPYC, Intel Xeon)."]}